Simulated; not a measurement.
{"material": "amorphous SiO₂/largely crystalline HfO₂ with an oxide layer of 50% Ba and 50% Ta", "family": "dipole layers between amorphous silica and largely crystalline hafnia", "design": {"dopant": "Ta", "codopant": "Ba", "share": 50}, "added_cations_1e14_per_cm2": {"Ba": 3.63, "Ta": 3.63}, "method": "Learned potentials made this structure. NEP89 quenched the two films, and PET-MAD relaxed them, and then, with every mass set to 25 u, melted the middle of the stack at 5000 K, held it at 3200 K for 4.5 ps, cooled it to 1400 K in 9 ps and then to 100 K, and relaxed it. r²SCAN at 500 eV (PAW, Γ point, dipole correction) then relaxed it for up to 12 steps, towards 0.12 eV/Å. Atoms tagged 0 stayed where the potentials put them, and those tagged 2 moved as one body. The undoped stacks' and crystalline oxides' values were calculated beforehand in the DFT code, with the same PAW files. A threshold shift is the vacuum step of a blank, which is the same stack with a layer of HfO₂, less this stack's.", "check_against_measurements": "This method missed its check: for six elements, differences between mean shifts were 0.32 V off, where 0.25 was allowed and predicting no change gives 0.44. That supports a large change's direction, and not its size. The other quantities are unchecked. No measured shift was compared for Ba.", "limits": "There is no silicon channel, gate metal or fixed charge, and the layer was put at the interface by hand. The potentials have no explicit long-range electrostatics. PET-MAD's energies favour large dipoles more than r²SCAN's do, so it probably exaggerates differences between layers. The slab's free faces can set its gap. The melt's height is fixed by an assumed volume for each oxide, which the added thickness mostly repeats.", "note": "This is one small glass. Its step scatters from glass to glass by 0.6 to 1.2 V, depending on the layer, so only the mean of many is a prediction. A state's shares are as the DFT code divides it among the atoms, and another division would give other shares.", "zero_of_the_shifts": "The blank only adds HfO₂ to HfO₂, which should shift nothing, yet its vacuum step lies 0.26 ± 0.05 V from that of the stack with no layer, for an unknown cause. So the zero of these shifts is unsure by about that much, and those from the blank were mostly more negative than the measured ones.", "threshold_shift_of_all_cells_V": {"mean": -0.731, "standard_error": 0.082, "cells": 128, "mean_from_the_stack_with_no_layer": -0.466}, "r2SCAN": {"vacuum_step_hafnia_less_silica_eV": 0.137, "slab_gap_eV": 3.857, "highest_filled_state_shares": {"O": 0.95, "Si": 0.0, "Hf": 0.04, "Ta": 0.0, "Ba": 0.0}, "lowest_empty_state_shares": {"O": 0.7, "Si": 0.28, "Hf": 0.0, "Ta": 0.0, "Ba": 0.01}, "threshold_shift_V": -1.721, "largest_force_left_eV_per_angstrom": 0.073, "dopants": {"Ba": {"effective_coordination_number": 6.45, "oxygen_bond_angstrom": 2.74, "share_of_its_oxygens_on_Si": 0.24, "share_of_its_oxygens_on_Hf": 0.72}, "Ta": {"effective_coordination_number": 4.41, "oxygen_bond_angstrom": 1.906, "share_of_its_oxygens_on_Si": 0.0, "share_of_its_oxygens_on_Hf": 0.69}}, "Si_O_Si_bridges": 46, "oxygens_on_one_Si": 4, "O_O_bonds": 0}, "structure_from_the_learned_potentials": {"cell_angstrom": [10.5, 10.5, 30.0], "elements": "O O Si O O O O Si O O O Si O O O Si O Si Si O O O O O O O Si O Si Si O O O Si O O Si O Si O Si O O O O Si O O Si O Si O O O O Si O O Si O O Si Si O O Si Si O Si Si O O O Hf O Hf O Hf Hf Hf Hf Hf O O O O O Hf O O O O O O O Hf O Hf O Hf O Hf O O Hf O Hf O Hf O O O Hf O O O O Hf O O O O O Hf O Hf Hf O O O Hf O Hf O O O O Hf O Hf O O O O Ta O Ta Ba O O Ba Ba O O Ba Ta O O Ta O O O O O O O", "tags": "0111011001111001111101001101100101010000011001100000110001111011000011011112221212222212111212112221222111221211112221221212112112111111222221211111111111111111111111", "positions_angstrom": [[8.967, 6.445, 8.374], [9.939, 9.178, 12.318], [1.686, 1.998, 14.193], [5.007, 6.588, 10.061], [9.405, 0.626, 8.26], [9.158, 9.784, 18.688], [9.189, 4.712, 10.459], [9.169, 3.607, 6.505], [5.308, 5.463, 5.546], [7.581, 4.853, 12.54], [8.157, 7.506, 13.097], [8.358, 8.754, 12.084], [3.507, 7.712, 11.811], [7.286, 8.563, 8.137], [1.901, 3.538, 7.787], [0.577, 10.348, 12.162], [8.426, 0.236, 10.38], [2.047, 4.359, 9.153], [9.754, 10.327, 9.579], [2.783, 9.414, 9.821], [4.008, 9.13, 7.626], [3.65, 4.65, 9.225], [6.119, 5.39, 7.978], [0.86, 5.498, 9.047], [4.398, 10.295, 11.624], [7.568, 10.161, 12.546], [3.455, 10.267, 8.622], [8.498, 2.4, 12.023], [3.196, 9.22, 11.352], [6.698, 5.622, 6.427], [3.082, 10.198, 5.464], [0.459, 0.299, 10.582], [2.336, 0.606, 7.798], [7.725, 1.016, 11.578], [7.866, 4.524, 6.08], [0.62, 1.054, 13.245], [9.377, 0.523, 6.633], [7.292, 7.122, 6.071], [1.704, 3.716, 6.184], [3.676, 7.601, 5.331], [1.979, 0.696, 6.203], [1.999, 9.588, 12.367], [5.72, 6.662, 12.556], [3.804, 6.419, 7.511], [4.608, 0.813, 9.144], [2.954, 3.559, 11.737], [6.298, 1.528, 11.092], [8.884, 2.026, 6.18], [8.414, 7.812, 9.048], [9.402, 3.874, 8.09], [4.685, 5.792, 8.702], [0.396, 0.261, 6.055], [1.788, 3.652, 10.593], [2.377, 3.058, 13.14], [2.661, 4.949, 5.621], [9.754, 5.168, 8.995], [0.123, 4.007, 5.822], [10.089, 4.301, 12.967], [7.112, 6.245, 13.261], [3.653, 5.042, 11.921], [7.971, 7.984, 10.643], [7.172, 8.71, 6.503], [8.913, 4.075, 11.942], [3.965, 2.424, 11.203], [8.358, 9.813, 6.134], [4.127, 9.036, 6.01], [3.829, 6.07, 5.928], [2.122, 2.226, 5.627], [4.473, 6.414, 11.6], [4.799, 1.144, 10.748], [5.762, 9.239, 5.837], [9.783, 8.764, 9.141], [9.99, 3.529, 17.743], [9.168, 0.191, 20.612], [10.332, 7.569, 17.926], [3.766, 9.362, 23.134], [0.265, 5.481, 24.614], [2.013, 1.526, 24.238], [4.135, 8.76, 18.962], [7.262, 4.118, 23.144], [8.541, 7.865, 19.389], [2.015, 6.778, 24.242], [9.004, 5.529, 22.663], [7.266, 7.926, 24.669], [9.002, 0.278, 22.651], [0.264, 7.924, 24.665], [3.833, 9.643, 20.926], [0.264, 4.115, 23.14], [10.047, 6.909, 20.567], [7.487, 7.843, 17.614], [7.744, 9.292, 20.836], [5.517, 8.248, 22.854], [3.685, 4.4, 21.032], [2.013, 5.528, 22.659], [0.402, 1.301, 19.815], [0.14, 5.449, 17.577], [7.262, 2.673, 24.667], [7.264, 9.364, 23.135], [9.011, 3.002, 22.851], [9.623, 1.695, 18.192], [9.013, 8.248, 22.851], [0.263, 9.363, 23.136], [7.259, 0.231, 24.609], [0.168, 4.076, 20.999], [7.496, 5.976, 16.706], [2.17, 3.076, 18.244], [9.01, 1.528, 24.237], [5.512, 3.002, 22.853], [1.536, 6.93, 20.577], [5.516, 5.53, 22.661], [5.87, 9.791, 18.441], [1.178, 8.658, 15.513], [2.579, 1.571, 17.079], [8.735, 5.664, 18.605], [3.766, 0.228, 24.608], [2.016, 2.999, 22.848], [0.264, 2.672, 24.66], [8.882, 5.08, 20.562], [5.511, 0.279, 22.649], [3.765, 7.923, 24.665], [8.3, 1.737, 19.735], [2.014, 8.249, 22.85], [1.738, 5.858, 16.444], [5.516, 6.777, 24.247], [6.234, 9.838, 15.588], [2.047, 0.049, 20.38], [5.512, 1.524, 24.238], [8.951, 9.275, 15.974], [1.57, 5.506, 19.268], [0.256, 0.231, 24.607], [5.493, 5.494, 20.513], [4.637, 1.949, 17.253], [2.039, 3.48, 20.169], [9.409, 5.641, 15.972], [5.437, 5.837, 17.165], [0.325, 9.536, 21.101], [7.261, 5.482, 24.625], [9.013, 6.779, 24.247], [3.761, 2.671, 24.667], [3.764, 4.115, 23.142], [2.011, 0.276, 22.655], [7.074, 3.894, 16.614], [3.764, 5.481, 24.616], [7.263, 6.596, 20.4], [0.058, 9.156, 16.84], [2.967, 0.085, 18.422], [5.31, 3.717, 17.233], [0.758, 6.383, 14.046], [3.762, 7.936, 17.137], [2.063, 8.444, 19.52], [5.562, 1.445, 20.199], [8.95, 2.941, 15.027], [0.937, 2.733, 15.385], [4.378, 7.003, 19.927], [3.946, 9.302, 14.73], [7.252, 9.85, 17.034], [8.051, 1.111, 16.995], [3.581, 6.728, 14.589], [3.606, 6.192, 16.302], [3.869, 4.226, 16.113], [5.416, 4.018, 19.078], [0.594, 0.537, 17.145], [6.902, 6.107, 14.824], [7.209, 4.139, 21.074], [2.788, 1.095, 14.995], [2.979, 1.81, 20.59]]}, "structure_after_r2SCAN": {"cell_angstrom": [10.5, 10.5, 30.0], "elements": "O O Si O O O O Si O O O Si O O O Si O Si Si O O O O O O O Si O Si Si O O O Si O O Si O Si O Si O O O O Si O O Si O Si O O O O Si O O Si O O Si Si O O Si Si O Si Si O O O Hf O Hf O Hf Hf Hf Hf Hf O O O O O Hf O O O O O O O Hf O Hf O Hf O Hf O O Hf O Hf O Hf O O O Hf O O O O Hf O O O O O Hf O Hf Hf O O O Hf O Hf O O O O Hf O Hf O O O O Ta O Ta Ba O O Ba Ba O O Ba Ta O O Ta O O O O O O O", "tags": "0111011001111001111101001101100101010000011001100000110001111011000011011112221212222212111212112221222111221211112221221212112112111111222221211111111111111111111111", "positions_angstrom": [[8.967, 6.445, 8.374], [9.902, 9.072, 12.282], [1.594, 1.866, 14.177], [4.989, 6.556, 10.076], [9.405, 0.626, 8.26], [8.843, 9.402, 18.615], [9.21, 4.691, 10.453], [9.169, 3.607, 6.505], [5.308, 5.463, 5.546], [7.458, 4.826, 12.363], [8.083, 7.411, 13.082], [8.313, 8.67, 12.092], [3.383, 7.622, 11.742], [7.286, 8.563, 8.137], [1.901, 3.538, 7.787], [0.508, 10.275, 12.151], [8.314, 0.185, 10.31], [2.045, 4.353, 9.159], [9.692, 10.314, 9.58], [2.74, 9.41, 9.794], [4.008, 9.13, 7.626], [3.647, 4.64, 9.201], [6.119, 5.39, 7.978], [0.86, 5.498, 9.047], [4.38, 10.183, 11.587], [7.569, 10.106, 12.53], [3.455, 10.267, 8.622], [8.442, 2.343, 11.939], [3.141, 9.156, 11.326], [6.698, 5.622, 6.427], [3.082, 10.198, 5.464], [0.372, 0.284, 10.595], [2.336, 0.606, 7.798], [7.671, 0.952, 11.551], [7.866, 4.524, 6.08], [0.493, 0.975, 13.227], [9.377, 0.523, 6.633], [7.292, 7.122, 6.071], [1.704, 3.716, 6.184], [3.676, 7.601, 5.331], [1.979, 0.696, 6.203], [1.949, 9.557, 12.334], [5.617, 6.664, 12.576], [3.804, 6.419, 7.511], [4.608, 0.813, 9.144], [2.886, 3.48, 11.764], [6.224, 1.482, 11.156], [8.884, 2.026, 6.18], [8.414, 7.812, 9.048], [9.402, 3.874, 8.09], [4.685, 5.792, 8.702], [0.396, 0.261, 6.055], [1.764, 3.629, 10.58], [2.253, 2.977, 13.146], [2.661, 4.949, 5.621], [9.754, 5.168, 8.995], [0.123, 4.007, 5.822], [9.927, 4.192, 13.002], [7.016, 6.155, 13.211], [3.65, 4.935, 11.902], [7.949, 7.939, 10.629], [7.172, 8.71, 6.503], [8.82, 4.016, 11.902], [3.85, 2.3, 11.236], [8.358, 9.813, 6.134], [4.127, 9.036, 6.01], [3.829, 6.07, 5.928], [2.122, 2.226, 5.627], [4.399, 6.349, 11.603], [4.746, 1.072, 10.773], [5.762, 9.239, 5.837], [9.77, 8.758, 9.129], [9.7, 3.138, 17.702], [8.807, -0.212, 20.546], [10.031, 7.174, 17.875], [3.372, 8.935, 23.056], [-0.13, 5.054, 24.536], [1.619, 1.098, 24.159], [3.801, 8.393, 18.889], [6.867, 3.691, 23.066], [8.197, 7.461, 19.342], [1.62, 6.35, 24.164], [8.61, 5.101, 22.584], [6.872, 7.498, 24.59], [8.608, -0.15, 22.572], [-0.13, 7.496, 24.586], [3.456, 9.226, 20.846], [-0.131, 3.688, 23.061], [9.67, 6.5, 20.516], [7.208, 7.458, 17.536], [7.386, 8.877, 20.735], [5.122, 7.82, 22.775], [3.344, 3.98, 20.954], [1.618, 5.1, 22.58], [0.032, 0.884, 19.759], [-0.108, 5.059, 17.571], [6.867, 2.246, 24.588], [6.869, 8.937, 23.056], [8.616, 2.574, 22.772], [9.258, 1.322, 18.148], [8.619, 7.82, 22.772], [-0.132, 8.936, 23.057], [6.864, -0.196, 24.53], [-0.235, 3.644, 20.923], [7.263, 5.585, 16.657], [1.897, 2.75, 18.221], [8.615, 1.1, 24.158], [5.118, 2.574, 22.774], [1.141, 6.634, 20.54], [5.121, 5.102, 22.582], [5.544, 9.416, 18.318], [0.965, 8.414, 15.574], [2.256, 1.276, 17.019], [8.431, 5.264, 18.526], [3.371, -0.199, 24.529], [1.621, 2.571, 22.769], [-0.13, 2.244, 24.581], [8.494, 4.657, 20.49], [5.117, -0.149, 22.57], [3.37, 7.495, 24.586], [7.936, 1.345, 19.691], [1.62, 7.821, 22.772], [1.494, 5.519, 16.448], [5.121, 6.35, 24.168], [6.007, 9.359, 15.463], [1.679, -0.335, 20.298], [5.117, 1.096, 24.159], [8.726, 8.896, 15.933], [1.228, 5.145, 19.297], [-0.139, -0.197, 24.528], [5.121, 5.095, 20.434], [4.336, 1.595, 17.175], [1.673, 3.106, 20.145], [9.194, 5.234, 15.942], [5.196, 5.472, 17.014], [-0.043, 9.084, 21.012], [6.866, 5.054, 24.546], [8.618, 6.351, 24.168], [3.366, 2.243, 24.588], [3.37, 3.687, 23.063], [1.616, -0.152, 22.576], [6.806, 3.513, 16.468], [3.369, 5.053, 24.538], [6.911, 6.17, 20.301], [-0.221, 8.825, 16.884], [2.638, -0.264, 18.334], [5.039, 3.344, 17.106], [0.439, 6.26, 14.124], [3.494, 7.552, 17.062], [1.706, 8.076, 19.386], [5.184, 1.095, 20.12], [8.834, 2.663, 14.987], [0.844, 2.5, 15.428], [4.059, 6.626, 19.82], [3.629, 9.003, 14.81], [6.962, 9.448, 16.953], [7.732, 0.72, 16.911], [3.271, 6.415, 14.502], [3.348, 5.83, 16.202], [3.604, 3.865, 15.976], [5.09, 3.679, 18.945], [0.262, 0.25, 17.093], [6.824, 5.877, 14.748], [6.816, 3.721, 20.993], [2.653, 0.881, 14.909], [2.605, 1.412, 20.535]]}, "run_times": ["melt and quench of 2 cells with the learned potential PET-MAD, 64 runs (166 atoms): 1,967 to 9,373 s each on 4 vCPUs (AMD EPYC, Intel Xeon).", "r²SCAN relaxation, 128 runs (166 atoms): 128 to 1,095 s each on 16 vCPUs (AMD EPYC, Intel Xeon).", "HSE06 single point, 4 runs (166 atoms): 546 to 1,048 s each on 16 vCPUs (AMD EPYC, Intel Xeon)."]}